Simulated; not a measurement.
{"film": "Cu", "face": "Cu(111)", "precursor": "Cu(P(CH3)3)(acac)", "co_reactants": ["N2H4"], "abbreviations": {"Hacac": "acetylacetone (enol), C5H8O2", "acac": "acetylacetonate, C5H7O2"}, "about": "A calculated cycle of thermal atomic layer deposition (ALD), in growth on one face of the film itself, so it says nothing of nucleation on another material. Its values are calculated, and use a measurement only where they say so. The precursor and the process may never have been tried, and volatility wasn't calculated. * marks an adsorbed species, (g) a gas and (s) a solid. Formulas show which atoms are joined, and no multiple bonds.", "caveat": "In rev-vdW-DF2's tests of this slab with Cl, CO and an adatom, a finer k-mesh than the energies' moved an energy of adsorption by up to 0.02 eV (1.4%), a wider cell (where the site was the same) by 0.03 eV (2.2%), and more held layers by 0.04 eV (3.0%), where the percentages are of those energies' mean size.", "series": ["Thermal ALD on Cu(111) with N2H4, in which the metal's precursor changes", "Thermal ALD on Cu(111) from Cu(P(CH3)3)(acac), in which the co-reactant changes", "Thermal ALD from Cu(P(CH3)3)(acac) and N2H4, in which the film or its face changes"], "conditions": "Cu(P(CH3)3)(acac) at 10 Pa for 2 s, then N2H4 at 100 Pa for 10 s, each followed by 5 s in vacuum.", "method": {"slab": "The slab was cut from the crystal at rev-vdW-DF2's lattice (a = 3.608 Å), and is 6.2 Å thick, with its lowest 50% of atoms held.", "dft": "Plane-wave PAW DFT in our DFT code. Each adsorbed fragment and each step was calculated alone on a slab about 11 to 14 Å wide. Learned potentials proposed poses and paths, and rev-vdW-DF2 gave the structures and the adsorbates' harmonic vibrations. r²SCAN+rVV10, optB88-vdW and RPBE are single points on those. optB88-vdW is close kin to rev-vdW-DF2, so their agreement shows little. RPBE has no dispersion, and can leave a molecule unbound on those structures, which acts as a false barrier to its landing, so its kinetics means little for bulky precursors.", "network": "The steps were listed by rule: the loss of each ligand, the scissions of small fragments, chosen transfers of H and of ligands, and the ways to volatile products. A step outside that list may be faster. A metal complex or silane that any of our cycles doses is taken only in the pose in which it lands, even where a step makes it on the face. Some have a form that is lower by 0.2 to about 2 eV, so such a step can be far too slow. A larger ligand breaks down only by the one or two routes that a rough search with the learned potential PET-MAD found easiest, and takes H in one order. That choice matters: for one Ru precursor, adding other cycles' carbon fragments cut the growth 7 to 600 times, and the precursor's own deposition thousands of times.", "rates": "Harmonic transition-state theory, on the adsorbates' own modes less a saddle's lowest, with those under 50 cm⁻¹ raised to that, and ideal gases with their full entropy. There's no tunnelling, and equivalent paths count once. Diffusion and a molecule's landing in its adsorbed state are assumed to have no barrier. An atom joins or leaves a solid, with no barrier, as a bare adatom. On a flat face a lone one usually lies well above the solid, so the last ligand may leave more easily at a real step or island. A metal atom can also do so with one of the face's O, as at a kink, and in a further run with one halogen. Either can give etching, which may or may not be real. Where DFT's layers of a compound film's own elements, or of Al or Zn, gather into islands, atoms also pass straight between those and the solids, which can speed etching as well as growth, though a step's values are a lone adatom's. Other atoms first have to leave theirs.", "simulation": "Our own mean-field rate equations, with 15 sites a nm² and nothing fitted to measurements, ran from the clean face for up to 100 cycles. Residues can go on building up for thousands, so even a growth that isn't marked as still changing may later fall, or stop. By-products never return, one with a metal, Si or B but no C or H leaves no faster than its vapour pressure in that functional allows (where it isn't also a reactant, and the calculated solids and 100 Pa of O2 can make it up; RPBE's is often many powers of ten above the others', and can give false etching), and the face keeps its structure. In a cycle, residues stay on top and block the face, and a solid that their chemical potentials favour is only noted. The precursor was also run by itself, on the steps that all its cycles on this face share, and once more with its metal's carbides, nitrides, oxides and phosphides free to grow and one atomic layer of the film within reach. Any carbon of its own can also become graphite, with no barrier, in a third such run, and in no other. In those three its own O, and its N except on a nitride, are crowded as its other fragments are. No other solid has a surface of its own, so the model can miss the growth of an oxide that ends a real window. The cycles ended sooner only where they repeated exactly, or were very slow to integrate. Any others are marked as still changing if their deposit varied by over 5% plus 0.005 atoms a nm² in the last 30, unless they swing. A swing's mean can depend on the time steps. Bare foreign adatoms that are under 1e-20 a site name no solid, unless the face also holds islands of them, or bare carbon chains.", "crowding": "A fragment's binding weakens as in DFT's layers of it, or of one with the same two or more atoms other than H, and steeply beyond the densest, which a small cell can make too sharp for a large ligand. Any other, and NH3, is raised by the layer's spreading pressure times its van der Waals footprint, and if it's volatile by at most its binding. Any attraction in DFT's layers is left out, unless single atoms gather into islands. A gas with a calculated vapour pressure counts as volatile above 1e-4 Pa, a sharp switch that can itself start or stop the growth. Only this cycle's own layers lend their curves, so another cycle on this face may crowd the same fragment differently. A molecule that may lie on top of the layer takes almost no room, so one that evaporates slowly can pile up past a layer. A metal complex's saddle is raised as its reactants are, and any other by the mean of its two sides. There are no hydrogen bonds between unlike species, so NH3 and H2O are hindered too much. In 5678 of our rev-vdW-DF2 calculations of a fragment or a saddle in a layer of another, made after this rule was chosen, the mean rise was 0.52 eV, and 0.80 eV by this rule, whose mean error was 0.50 eV (77% of the rises' mean size). 40% of those layers were of O, CO, Cl or F, and 75% on pure metals. A full layer can jam, since a step's products need their whole size in it, which can give a false lack of growth. Growth can be very sensitive to those sizes: making one residue 7% smaller cut one cycle's a hundredfold, and giving fragments that differ only in H their own sizes, in place of one, moved some onsets by over 200 K, in several functionals alike. The model also assumes that H crowds only H, that bare metal atoms crowd only each other, that a co-reactant's own O, N, halogen, Si, B, Al or Zn species crowd only each other (but for O beside a halide or oxide precursor), and that all the rest crowd each other. In DFT's layers those groups do crowd each other. The assumption stands in for a real layer's defects and for reactions on top of it, so the groups' amounts can add up to more than a real face holds. One further run has a single group. Where a layer was calculated in two cells, and its lone fragment binds more strongly in the wider one than in the narrower, that gain is left out, as is any smaller repulsion."}, "checks_against_measurements": ["This model missed our pass mark against published processes (70% of each outcome right, and temperatures within 50 K, better than guessing their median and 75% in order). So did an earlier version, whose cases guided its changes. It ran at its own doses, on flat faces, and is fitted to no case, but wasn't built blind to any. Growth counted, self-limited or not, at any temperature that the paper tried, unless one foreign solid stayed favoured. The figures are rev-vdW-DF2's. Its new cases are too few for a pass. Of 6 processes that grew the metal, it grew it in 3, but all of those are just old cases with one more dose. In 6 that grew an oxide or a nitride, it grew no metal, but nothing else either. For 7 precursors, its temperatures of decomposition were a mean 219 K from the published ones (42% of the absolute temperature; +162 K with its sign), or 120 K (23%; +40 K) if their carbon can become graphite, against 85 K for guessing their median. Many of the published ones are only upper bounds, and one is disputed. On the old cases, which are no test of the changes, it grew the metal in 19 of the 24 that did (RPBE in 4, and rev-vdW-DF2 in 2 if every adsorbate crowds every other), and wrongly in 3 of the 11 that didn't. It was off by 78 K (16%; +58 K) in 18 lowest reported temperatures of growth, against 47 K for guessing, and by 267 K (50%; +255 K) in 8 of decomposition, or 126 K (24%; +37 K) with graphite, against 86 K. Temperatures outside 50 to 650 °C count as those ends, and without graphite 9 of the 15 precursors didn't decompose below 650 °C. Most of the processes that grew the metal burn the ligands of Ru, Rh or Ir, and none confirms the model's growth from a chloride, or of a silicide or an aluminide.", "The model also missed our pass mark on published processes for Co, Cu, Ni, Pt, W and four nitrides, with no silicide or aluminide among them. They were listed beforehand, but the model was then changed after runs on closely related cycles, and a few weren't calculated. In rev-vdW-DF2 it grew the metal in 13 of 15 that did (7 if every adsorbate crowds every other, and 4 in RPBE), though two of those were only a Cu precursor's own decomposition. The count stayed at 13 until more of nitrogen's steps were added, which made it 14, but that came after these results had been seen, so the gain is no test. It grew the metal in just 2 of 12 more that had been set aside as poorer tests. It grew a conducting nitride in 2 of 10 that did, and only from 450 °C. Of 28 that gave an oxide, another nitride or nothing, it wrongly grew the conductor in 11 (4 with that crowding), and nothing in 14. With O₂ or O₃ as the only co-reactant, all 12 processes of Co, Cu, Ni and W really gave oxides, but it gave the metal in 7. It was off by a mean 122 K (23% of the absolute temperature; +89 K with its sign) in 11 lowest reported temperatures of growth, most of all on the nitrides, against 79 K for guessing their median. In 11 temperatures of decomposition, many only bounds and none on Cu or Ni, it was off by 264 K (51%; +264 K), or 135 K (26%; +84 K) with graphite, against 66 K. Those figures count as 650 °C the 2 that didn't grow below that, and the 7 that didn't decompose (1 with graphite).", "Against the tabulated enthalpies of 26 whole reactions of 12 precursors (halides, carbonyls and RuO₄), for each molecule of precursor, the mean absolute error was 1.57 eV (47% of the mean size) in rev-vdW-DF2, 1.59 (47%) in r²SCAN+rVV10, 1.94 (57%) in optB88-vdW and 1.76 (52%) in RPBE. Every one was too far uphill in every method, so the methods' spread doesn't show this error. VASP repeated three of them in all but RPBE, and was a further 0.05 to 0.36 eV uphill (2% to 13% of the error). In rev-vdW-DF2, 93 differences between them of over 0.3 eV (5.1 on average) were 15% off, and 95% had the right sign. So rev-vdW-DF2 missed our pass mark (0.5 eV and 15%). For 3 that burn two precursors' ligands, the mean absolute error was 5.53 eV (8.9% of the mean size) in rev-vdW-DF2, 4.46 (7.1%) in r²SCAN+rVV10, 5.67 (9.1%) in optB88-vdW and 4.88 (7.8%) in RPBE. So rev-vdW-DF2 missed our pass mark (the same).", "Against 15 barriers of small molecules on Ru, Rh, Ir and NiAl, derived from measurements (three are those of functionals that match molecular beams, one of them RPBE), the mean absolute error was 0.41 eV (46% of the mean size) in rev-vdW-DF2, 0.50 (55%) in r²SCAN+rVV10, 0.35 (39%) in optB88-vdW and 0.16 (18%) in RPBE. On average rev-vdW-DF2 put the 7 from the gas 0.56 eV (77%) too low, the 5 splittings on the surface 0.29 eV (31%) too low and the 3 recombinations 0.28 eV (22%) too high. In rev-vdW-DF2, 29 differences between them of over 0.2 eV (0.87 on average) were 58% off, and 86% had the right sign. So rev-vdW-DF2 missed our pass mark (0.2 eV and 25%, with differences under 50% off and 85% right in sign). RPBE met it. Trends between faces are barely tested. No measured case had a halogen, a precursor or a large ligand, or was on Mo or a silicide.", "Against 9 binding energies of H, O and small molecules on Ru, Rh and Ir, derived from measurements, the mean absolute error was 0.33 eV (29% of the mean size) in rev-vdW-DF2, 0.49 (43%) in r²SCAN+rVV10, 0.33 (29%) in optB88-vdW and 0.29 (25%) in RPBE. In rev-vdW-DF2, all of them were too strong. RPBE's error is mostly that of NH₃ and two alkanes, which it binds too weakly or not at all. In rev-vdW-DF2, 7 differences between them of over 0.2 eV (0.61 on average) were 25% off, and 100% had the right sign. So rev-vdW-DF2 missed our pass mark (0.2 eV and 25%, with differences under 50% off and 85% right in sign). Trends between faces are barely tested. No measured case had a halogen, a precursor or a large ligand, or was on Mo or a compound."], "this_network": {"fragments": 75, "steps": {"with a saddle": 110, "with an estimated top": 2}, "layers": 19}, "how_steps_are_given": "Each functional's list is the reaction energy and the barrier (electronic, in eV), and log10 of the rate constant per second at 200, 300 and 400 °C. All are for the bare face, and count from reactants that lie apart, so crowding changes them. A rate is the constant times each reactant's coverage, and a landing's is for one site at its dose's pressure. The bonds and the prefactor are rev-vdW-DF2's, and the prefactor goes with the electronic barrier at 300 °C. The lists of fastest steps rank only scissions, chosen transfers and desorption, and not additions or most other reverse steps, which may be faster.", "cycle": {"simulation": "rev-vdW-DF2's at 50 °C", "outcome": "unlimited growth, with solid Cu3N (which is unstable to its elements at 300 °C, and so stands for an impure film) favoured", "its last cycle's balance for each Cu atom, to two figures, without traces but with side reactions, which an endless supply of gas can make huge": "2 Cu(P(CH3)3)(acac)(g) → Cu(s) + Cu(acac)2(g) + 2 P(CH3)3(g)", "route": "One closed route along that cycle's net flows, for one unit of Cu. Others run beside it, so its net reaction needn't be the balance. On balance this route takes up no N2H4.", "net": {"reaction": "2 Cu(P(CH3)3)(acac)(g) → Cu(s) + Cu(acac)2(g) + 2 P(CH3)3(g)", "electronic energy, and free energy at 200, 300 and 400 °C with each gas at 1 bar, in eV": {"rev-vdW-DF2": [0.54, -0.07, -0.18, -0.28], "r²SCAN+rVV10": [0.28, -0.33, -0.44, -0.55], "optB88-vdW": [0.55, -0.06, -0.17, -0.28], "RPBE": [0.63, 0.02, -0.09, -0.19]}, "agreement": "The functionals agree on the sign at 300 °C, where they differ by up to 0.35 eV, or 159% of its mean size.", "by_other_methods": {"about": "Enthalpy at 298 K, partly from measurement. The gases and the solid's free atoms are in each method, in Gaussians, with rev-vdW-DF2's vibrations. The atoms condense by their elements' measured enthalpies of sublimation (CRC Handbook, 2000), and a compound forms from its elements in rev-vdW-DF2. It has no spin–orbit coupling, whose lowering of a heavy atom would put deposition further downhill. No rate or simulation uses it. Against the tabulated enthalpies of 12 reductions of gaseous halides and oxides by H₂, the mean absolute error was 0.46 eV (20% of the mean size) in ωB97M-V, 0.55 (23%) in ωB97M(2) and 0.35 (15%) in CCSD(T). So ωB97M-V missed our pass mark (0.5 eV and 15%). On the 26 reactions by which the slabs' methods were checked, the mean absolute error was 0.72 eV (21% of the mean size) in ωB97M-V, 0.85 (25%) in ωB97M(2) and 0.32 (9.4%) in CCSD(T). On the 3 that burn ligands, the mean absolute error was 1.68 eV (2.7% of the mean size) in ωB97M-V, 1.68 (2.7%) in ωB97M(2) and 0.32 (2.1%) in CCSD(T) (on the 1 that gave a value). No scored case had Rh or Ir.", "enthalpy_at_25_°C_eV": {"ωB97M-V": 0.35, "ωB97M(2)": 1.18}}}, "doses": [{"dose": "Cu(P(CH3)3)(acac)", "sum": "2 Cu(P(CH3)3)(acac)(g) → Cu(s) + Cu(acac)2(g) + 2 P(CH3)3(g)", "steps": [{"step": "Cu(P(CH3)3)(acac)(g) → Cu(P(CH3)3)(acac)*", "times": "2", "rev-vdW-DF2": [-1.8, 0.0, 3.7, 3.7, 3.6], "r²SCAN+rVV10": [-2.34, 0.0, 3.7, 3.7, 3.6], "optB88-vdW": [-2.01, 0.0, 3.7, 3.7, 3.6], "RPBE": [0.26, 0.26, -4.7, -4.1, -3.6]}, {"step": "Cu(P(CH3)3)(acac)* → Cu(acac)* + P(CH3)3*", "times": "2", "rev-vdW-DF2": [-0.07, 0.37, 8.0, 8.7, 9.2], "r²SCAN+rVV10": [-0.1, 0.32, 8.6, 9.2, 9.6], "optB88-vdW": [0.0, 0.39, 7.8, 8.6, 9.1], "RPBE": [-0.36, 0.61, 5.4, 6.6, 7.4], "bonds_at_the_saddle": "Cu–P 2.53 Å", "log10_prefactor": 12.0}, {"step": "Cu(acac)* → Cu* + acac*", "rev-vdW-DF2": [0.57, 0.67, 5.7, 7.0, 7.8], "r²SCAN+rVV10": [0.52, 0.65, 5.9, 7.1, 7.9], "optB88-vdW": [0.53, 0.62, 6.3, 7.4, 8.2], "RPBE": [0.96, 1.08, 1.3, 3.3, 4.7], "bonds_at_the_saddle": "Cu–O 2.54 Å", "log10_prefactor": 12.8}, {"step": "Cu(acac)* + acac* → Cu(acac)2*", "rev-vdW-DF2": [0.04, 0.14, 10.9, 11.1, 11.3], "r²SCAN+rVV10": [0.05, 0.14, 10.8, 11.1, 11.3], "optB88-vdW": [-0.02, 0.09, 11.4, 11.6, 11.7], "RPBE": [0.54, 0.54, 7.2, 8.2, 9.0], "bonds_at_the_saddle": "Cu–O 2.41 Å", "log10_prefactor": 12.4}, {"step": "Cu(acac)2* → Cu(acac)2(g)", "rev-vdW-DF2": [1.55, 1.55, 1.6, 4.4, 6.4], "r²SCAN+rVV10": [2.0, 2.0, -3.2, 0.4, 2.9], "optB88-vdW": [1.8, 1.8, -1.0, 2.2, 4.5], "RPBE": [-0.94, 0.0, 13.0, 13.1, 13.1], "log10_prefactor": 18.0}, {"step": "P(CH3)3* → P(CH3)3(g)", "times": "2", "rev-vdW-DF2": [1.46, 1.46, 1.7, 4.2, 6.0], "r²SCAN+rVV10": [1.77, 1.77, -1.5, 1.5, 3.7], "optB88-vdW": [1.51, 1.51, 1.2, 3.8, 5.6], "RPBE": [0.48, 0.48, 12.2, 12.8, 13.1], "log10_prefactor": 17.1}, {"step": "Cu* → Cu(s)", "reaction_energy_eV": {"rev-vdW-DF2": -0.81, "r²SCAN+rVV10": -0.97, "optB88-vdW": -0.76, "RPBE": -0.7}}]}]}, "competing_reactions": {"fastest_steps_of_each_reactant_and_ligand": {"Cu(P(CH3)3)(acac)*": [{"step": "Cu(P(CH3)3)(acac)* → Cu(P(CH3)3)* + acac*", "rev-vdW-DF2": [0.33, 0.37, 9.1, 9.7, 10.2], "r²SCAN+rVV10": [0.28, 0.33, 9.5, 10.1, 10.5], "optB88-vdW": [0.36, 0.37, 9.0, 9.7, 10.2], "RPBE": [0.06, 0.37, 9.0, 9.7, 10.2], "bonds_at_the_saddle": "Cu–O 2.34 Å", "log10_prefactor": 13.0}, {"step": "Cu(P(CH3)3)(acac)* → Cu(acac)* + P(CH3)3*", "values": "as above"}, {"step": "Cu(P(CH3)3)(acac)* + H* → Cu(P(CH3)3)* + Hacac*", "note": "Its top isn't a converged saddle, but is held where a learned potential's was.", "rev-vdW-DF2": [0.24, 0.9, 4.6, 6.2, 7.4], "r²SCAN+rVV10": [0.56, 1.08, 2.7, 4.6, 6.0], "optB88-vdW": [0.27, 0.95, 4.1, 5.8, 7.0], "RPBE": [-0.36, 0.87, 4.9, 6.5, 7.6], "log10_prefactor": 14.2}, {"step": "Cu(P(CH3)3)(acac)* → Cu(P(CH3)3)(acac)(g)", "rev-vdW-DF2": [1.8, 1.8, -0.5, 2.7, 4.9], "r²SCAN+rVV10": [2.34, 2.34, -6.2, -2.0, 1.0], "optB88-vdW": [2.01, 2.01, -2.7, 0.9, 3.4], "RPBE": [-0.26, 0.0, 13.0, 13.1, 13.1], "log10_prefactor": 18.6}], "N2H4*": [{"step": "N2H4* → N2H4(g)", "rev-vdW-DF2": [0.8, 0.8, 8.0, 9.2, 10.1], "r²SCAN+rVV10": [0.99, 0.99, 6.0, 7.6, 8.7], "optB88-vdW": [0.83, 0.83, 7.7, 9.0, 9.9], "RPBE": [0.2, 0.2, 13.0, 13.1, 13.1], "log10_prefactor": 16.3}, {"step": "acac* + N2H4* → Hacac* + NH2NH*", "rev-vdW-DF2": [-0.03, 0.35, 8.7, 9.2, 9.6], "r²SCAN+rVV10": [0.09, 0.55, 6.5, 7.5, 8.1], "optB88-vdW": [0.03, 0.35, 8.7, 9.2, 9.6], "RPBE": [0.0, 0.39, 8.1, 8.8, 9.2], "bonds_at_the_saddle": "N–H 1.96 Å, O–H 1.01 Å", "log10_prefactor": 12.3}, {"step": "N2H4* → 2 NH2*", "rev-vdW-DF2": [-0.95, 0.82, 5.5, 6.9, 7.8], "r²SCAN+rVV10": [-1.27, 0.75, 6.3, 7.5, 8.3], "optB88-vdW": [-0.95, 0.78, 6.0, 7.2, 8.1], "RPBE": [-0.66, 0.98, 3.9, 5.5, 6.6], "bonds_at_the_saddle": "N–N 2.13 Å", "log10_prefactor": 14.1}], "acac*": [{"step": "acac* + N2H4* → Hacac* + NH2NH*", "values": "as above"}, {"step": "acac* → CH3C(O)CHC(CH2)O* + H*", "rev-vdW-DF2": [0.44, 1.16, 1.4, 3.2, 4.5], "r²SCAN+rVV10": [0.18, 1.05, 2.5, 4.1, 5.3], "optB88-vdW": [0.57, 1.29, -0.1, 2.0, 3.5], "RPBE": [0.95, 1.57, -3.0, -0.4, 1.4], "bonds_at_the_saddle": "C–H 1.68 Å", "log10_prefactor": 13.4}, {"step": "acac* → CH3C(CH)O* + CH3CO*", "rev-vdW-DF2": [1.1, 1.28, -0.8, 1.4, 3.1], "r²SCAN+rVV10": [1.03, 1.26, -0.6, 1.6, 3.2], "optB88-vdW": [1.2, 1.38, -1.9, 0.6, 2.3], "RPBE": [1.09, 1.5, -3.2, -0.5, 1.4], "bonds_at_the_saddle": "C–C 2.19 Å", "log10_prefactor": 12.7}], "P(CH3)3*": [{"step": "P(CH3)3* → P(CH3)3(g)", "values": "as above"}, {"step": "P(CH3)3* → P(CH3)2* + CH3*", "rev-vdW-DF2": [0.85, 1.66, -4.4, -1.4, 0.7], "r²SCAN+rVV10": [0.63, 1.66, -4.4, -1.4, 0.8], "optB88-vdW": [0.95, 1.71, -4.9, -1.8, 0.4], "RPBE": [1.01, 1.84, -6.2, -2.9, -0.5], "bonds_at_the_saddle": "C–P 2.58 Å", "log10_prefactor": 13.3}]}, "the_precursor_alone": {"about": "One dose and purge of the precursor on the clean face at 400 °C, in rev-vdW-DF2's simulation.", "gases_given_off_less_taken_up_per_nm2": {"Cu(P(CH3)3)(acac)(g)": -88, "P(CH3)3(g)": 88, "Cu(acac)2(g)": 38, "CH2CO(g)": 6.7, "Hacac(g)": 5.1, "H2O(g)": 2.6, "CH3CCH(g)": 2.4}, "left_on_each_nm2": {"CH3C(C)O*": 2.9, "CH2CC*": 1.2, "O*": 1.1, "CH3CC*": 0.084, "CH3C(CH)O*": 0.054}, "one_of_its_routes": "Cu(P(CH3)3)(acac)(g) → 1/2 Cu(s) + 1/2 Cu(acac)2(g) + P(CH3)3(g)", "steps": [{"step": "Cu(P(CH3)3)(acac)(g) → Cu(P(CH3)3)(acac)*", "values": "as above"}, {"step": "Cu(P(CH3)3)(acac)* → Cu(acac)* + P(CH3)3*", "values": "as above"}, {"step": "Cu(acac)* → Cu* + acac*", "times": "1/2", "values": "as above"}, {"step": "Cu(acac)* + acac* → Cu(acac)2*", "times": "1/2", "values": "as above"}, {"step": "Cu(acac)2* → Cu(acac)2(g)", "times": "1/2", "values": "as above"}, {"step": "P(CH3)3* → P(CH3)3(g)", "values": "as above"}, {"step": "Cu* → Cu(s)", "times": "1/2", "values": "as above"}]}, "by_thermodynamics": {"about": "Each reactant's most favourable overall reaction by itself or with the film, whatever its rate, among the calculated solids and this network's gases, by rev-vdW-DF2's free energy at 300 °C.", "Cu(P(CH3)3)(acac)": {"reaction": "2 Cu(s) + Cu(P(CH3)3)(acac)(g) → Cu3P(s) + 3 C(s) + CO2(g) + 4 CH4(g)", "electronic energy, and free energy at 200, 300 and 400 °C with each gas at 1 bar, in eV": {"rev-vdW-DF2": [-2.34, -4.97, -5.47, -5.94], "r²SCAN+rVV10": [-2.42, -5.05, -5.55, -6.03], "optB88-vdW": [-2.23, -4.86, -5.36, -5.83], "RPBE": [-2.19, -4.82, -5.31, -5.79]}, "agreement": "The functionals agree on the sign at 300 °C, where they differ by up to 0.24 eV, or 4% of its mean size."}, "N2H4": {"reaction": "N2H4(g) → 2 H2(g) + N2(g)", "electronic energy, and free energy at 200, 300 and 400 °C with each gas at 1 bar, in eV": {"rev-vdW-DF2": [-0.21, -1.88, -2.13, -2.38], "r²SCAN+rVV10": [-0.06, -1.73, -1.98, -2.23], "optB88-vdW": [-0.34, -2.0, -2.25, -2.51], "RPBE": [-0.4, -2.07, -2.32, -2.57]}, "agreement": "The functionals agree on the sign at 300 °C, where they differ by up to 0.34 eV, or 16% of its mean size."}}, "decomposition_in_the_gas": {"method": "Single points in Gaussian bases in our DFT code, on PBE0-D3(BJ) structures, for the single steps that a search with the learned potential OrbMol-v2 found likeliest. Saddles have transition-state theory's rates, and bonds that break without one a ceiling, from rejoining at every collision. The rates are for 10 Pa of the vapour in 100 Pa of N2, and are forward ones alone, so less is lost where the products rejoin. Surfaces, chains and routes of several steps aren't counted, and can be far faster. Against 5 measured rates of silanes' and aluminium alkyls' eliminations at high pressure, the rates were off by a mean factor of 18.1 in ωB97M-V, 19.8 in PBE0-D3(BJ) and 86.0 in r²SCAN-D4. As free-energy barriers, in ωB97M-V, 8 differences between them of over 0.2 eV (0.68 on average) were 29% off, and 100% had the right sign. So ωB97M-V missed our pass mark (tenfold, with differences under 50% off and 85% right in sign). No transition metal's rate was checked, nor the slowing at low pressure. These rates aren't in the simulation.", "Cu(P(CH3)3)(acac)": {"fastest_at_400_°C": "Cu(P(CH3)3)(acac) → Cu(acac) + P(CH3)3", "log10 of a ceiling on the calculated channels' forward rate per second at 200, 300 and 400 °C": {"ωB97M-V": [-0.7, 2.6, 4.8], "PBE0-D3(BJ)": [-2.0, 1.4, 3.9], "r²SCAN-D4": [-4.5, -0.6, 2.1], "ωB97M(2)": [-3.0, 0.6, 3.1], "CCSD(T)": [-1.6, 1.8, 4.1]}}, "N2H4": {"fastest_at_400_°C": "N2H4 → 2 NH2", "doubts": ["The total lacks N2H4 → NHNH + H2, which has no rate but may be faster."], "log10 of a ceiling on the calculated channels' forward rate per second at 200, 300 and 400 °C": {"ωB97M-V": [-16.7, -11.6, -8.0], "PBE0-D3(BJ)": [-16.1, -11.1, -7.6], "r²SCAN-D4": [-13.5, -9.0, -5.9], "ωB97M(2)": [-16.8, -11.7, -8.1], "CCSD(T)": [-15.6, -10.7, -7.3]}}}}, "simulated_growth": {"about": "Simulated every 25 °C. Growth is the metal's atoms a nm² in the last cycle, and counts from 0.15. It's unlimited, as in chemical vapour deposition, if it's over 30 or if a dose of the precursor by itself still deposits over a quarter as much after 200 to 1,900 s of it, on the shared steps, which lack any traps or routes that this cycle's add. That deposit may then still be changing, by tenfold or more. What one reactant deposits otherwise is named at about that share, and etching is a net loss of the metal. Such rates assume an endless supply of gas. Self-limited growth needn't be saturated, since the cycle may clear the residues that stop a reactant by itself. A window is where growth is self-limited, the metal's share of the deposit is within 9 at.% of the film's, the precursor doesn't go on depositing with its residues, and no foreign solid is named. One is named only if it's favoured at the end of every dose (in unlimited growth, of the precursor's), among the elements and the incomplete set of compounds, nearly all binary, that were calculated. The face also has to hold over one atom a nm² of each of its foreign elements, even if only in whole ligands, so a solid may be favoured within a window too. Of several, the one that gains most for each of its atoms is named, though another may be more stable. All four functionals put every checked deposition from a halide, a carbonyl or RuO4 too far uphill, by about half of its enthalpy's mean size, so a lack of growth, or etching, may be false even where they agree.", "doubt": "The precursor's carbon has no sink in the model's main runs, so any that stays shuts the face, and limits the growth by assumption. A lack of deposition by the precursor alone, or a window's upper end, is therefore no sign that it's stable. In the other limit, if its carbon can also become graphite with no barrier, which may be too easy, the precursor alone first goes on depositing at 50 °C in rev-vdW-DF2. Only bare C atoms and chains become graphite, so any other fragments can jam the face, and delay that by over 100 K. Growth counts as self-limited at 450 to 625 °C in rev-vdW-DF2; 325 to 650 °C in r²SCAN+rVV10; 175, 250 and 500 to 600 °C in optB88-vdW, though it's unlimited at a lower temperature. Only thresholds tell the two apart, so it may still rise in step with the dose. Near or below the simulated amounts of N*, DFT's layers rebuild the face or react, so their saturation is unsure, and a real face may go on reacting.", "rev-vdW-DF2": {"outcomes": {"50 to 125 °C": "unlimited growth, with solid Cu3N (which is unstable to its elements at 300 °C, and so stands for an impure film) favoured", "150 to 200 °C": "no growth of Cu, with solid Cu3N (which is unstable to its elements at 300 °C, and so stands for an impure film) favoured", "225 to 250 °C": "no growth of Cu", "275 to 425 °C": "unlimited growth, with solid C favoured", "450 to 625 °C": "self-limited growth", "650 °C": "unlimited growth, with solid C favoured"}, "°C": [100, 150, 200, 250, 300, 350, 400], "Cu in a cycle": [30000, 0.12, 0.008, 0.046, 320, 190, 50], "Cu from the precursor alone, with no sink for its carbon": [19000, 2100, 0.0054, 0, 0.014, 0.017, 0], "Cu from the precursor alone, if its residues can form solids, and its carbon graphite, with no barrier": [19000, 2100, 0.0055, 0, 0.014, 0.017, 0], "still_changing_in_the_last_cycle": "150 °C", "earlier_cycles_that_did_grow_where_the_last_doesn't,_if_ten_or_more": {"150 °C": 93, "175 °C": 20}, "C left in broken ligands by its first dose": [0.78, 3.4, 10, 17, 17, 14, 13]}, "r²SCAN+rVV10": {"outcomes": {"50 to 175 °C": "unlimited growth, with solid Cu3N (which is unstable to its elements at 300 °C, and so stands for an impure film) favoured", "200 °C": "no growth of Cu, with solid Cu3N (which is unstable to its elements at 300 °C, and so stands for an impure film) favoured", "225 to 300 °C": "no growth of Cu, with solid C favoured", "325 to 450 °C": "self-limited growth, with solid C favoured", "475 to 650 °C": "self-limited growth"}, "°C": [100, 150, 200, 250, 300, 350, 400], "Cu in a cycle": [260, 510, 0, 0, 0.013, 0.52, 6.2], "Cu from the precursor alone, with no sink for its carbon": [2600, 13000, 0, 0, 0, 0.0063, 0.011], "Cu from the precursor alone, if its residues can form solids, and its carbon graphite, with no barrier": [2600, 13000, 0, 0, 0, 0.01, 0.021], "still_changing_in_the_last_cycle": "50 to 175 °C", "earlier_cycles_that_did_grow_where_the_last_doesn't,_if_ten_or_more": {"200 °C": 52, "225 °C": 10}, "C left in broken ligands by its first dose": [4.6, 7.6, 13, 12, 17, 17, 16]}, "optB88-vdW": {"outcomes": {"50 to 150 °C": "unlimited growth, with solid Cu3N (which is unstable to its elements at 300 °C, and so stands for an impure film) favoured", "175 °C": "self-limited growth, with solid Cu3N (which is unstable to its elements at 300 °C, and so stands for an impure film) favoured", "200 to 225 °C": "no growth of Cu, with solid Cu3N (which is unstable to its elements at 300 °C, and so stands for an impure film) favoured", "250 °C": "self-limited growth, with solid Cu3N (which is unstable to its elements at 300 °C, and so stands for an impure film) favoured", "275 °C": "unlimited growth, with solid Cu3N (which is unstable to its elements at 300 °C, and so stands for an impure film) favoured", "300 to 475 °C": "unlimited growth, with solid C favoured", "500 to 600 °C": "self-limited growth", "625 to 650 °C": "unlimited growth, with solid C favoured"}, "°C": [100, 150, 200, 250, 300, 350, 400], "Cu in a cycle": [58000, 75000, 0.039, 0.28, 460, 730, 140], "Cu from the precursor alone, with no sink for its carbon": [56000, 74000, 0.02, 0.01, 0.029, 0.029, 0], "the same if its residues can form solids": [56000, 74000, 0.025, 0.017, 0.029, 0.062, 0.11], "Cu from the precursor alone, if its residues can form solids, and its carbon graphite, with no barrier": [56000, 74000, 0.025, 0.017, 0.029, 0.062, 0.12], "still_changing_in_the_last_cycle": "175 to 200 °C", "earlier_cycles_that_did_grow_where_the_last_doesn't,_if_ten_or_more": {"200 °C": 30, "225 °C": 25}, "C left in broken ligands by its first dose": [0.081, 0.45, 4.9, 16, 17, 15, 12]}, "RPBE": {"outcomes": {"50 to 650 °C": "no growth of Cu"}, "°C": [100, 150, 200, 250, 300, 350, 400], "Cu in a cycle": [0, 0, 0, 0, 0, 0, 0], "Cu from the precursor alone, with no sink for its carbon": [0, 0, 0, 0, 0, 0, 0], "Cu from the precursor alone, if its residues can form solids, and its carbon graphite, with no barrier": [0, 0, 0, 0, 0, 0, 0], "C left in broken ligands by its first dose": [0, 0, 0, 0, 0, 0, 0], "at_400_°C_where_the_cycles_give_no_growth": {"left_on_each_nm2": {}, "most_limiting_step": "Cu(P(CH3)3)(acac)* → Cu(P(CH3)3)* + acac*, in the dose and purge of Cu(P(CH3)3)(acac). Its barrier on the bare face is 0.37 eV. Made ten times faster both ways, it raises the growth a few cycles later from 5.8e-06 to 4.7e-05, the most of 42 tried that pile up no residue. Over the last 20 of 200 more cycles the mean growth is 4.7e-05 with that haste, and 5.8e-06 without."}}, "rev-vdW-DF2, if every adsorbate crowds every other": {"50 to 150 °C": "no growth of Cu, with solid Cu3N (which is unstable to its elements at 300 °C, and so stands for an impure film) favoured", "175 to 200 °C": "self-limited growth, with solid Cu3N (which is unstable to its elements at 300 °C, and so stands for an impure film) favoured", "225 to 275 °C": "no growth of Cu", "300 °C": "no growth of Cu, with solid C favoured", "325 °C": "self-limited growth, with solid C favoured", "350 °C": "unlimited growth", "375 to 425 °C": "unlimited growth, with solid C favoured", "450 to 650 °C": "self-limited growth"}}, "one_simulated_cycle": {"about": "Cycle 100 of rev-vdW-DF2's simulation at 50 °C, on each nm². Only the largest amounts are given.", "doses": [{"dose": "Cu(P(CH3)3)(acac)", "gases_given_off_less_taken_up": {"Cu(P(CH3)3)(acac)(g)": -3400, "P(CH3)3(g)": 3400, "Cu(acac)2(g)": 1700}, "left_after_its_purge": {"NH2NH*": 5.0, "acac*": 2.3, "NH*": 1.5, "NH2N*": 0.53, "P(CH3)3*": 0.19, "CH3C(O)CHC(CH2)O*": 0.094}}, {"dose": "N2H4", "gases_given_off_less_taken_up": {"P(CH3)3(g)": 0.045, "Hacac(g)": 0.015, "N2H4(g)": -0.014}, "left_after_its_purge": {"NH2NH*": 5.0, "acac*": 2.3, "NH*": 1.5, "NH2N*": 0.53, "P(CH3)3*": 0.15, "CH3C(O)CHC(CH2)O*": 0.093}}], "atoms_still_piling_up_in_each_cycle": {"H": 0.023, "N": 0.014}}, "simulated_window_up_to_400_°C": {"rev-vdW-DF2": "none", "r²SCAN+rVV10": "none", "optB88-vdW": "none", "RPBE": "none", "agreement": "No functional has one.", "rev-vdW-DF2, if every adsorbate crowds every other": "none", "self-limited growth, without the window's other conditions": {"rev-vdW-DF2": "none", "r²SCAN+rVV10": "325 to 400 °C", "optB88-vdW": "175 and 250 °C", "RPBE": "none"}}}